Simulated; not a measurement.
{"formula": "PtSn", "space_group": "P6_3/mmc", "property": "relaxed structure and ground state", "method": {"name": "BLYP", "program": "dft", "in_general": "The crystal is relaxed with density functional theory in a plane-wave PAW code, using BLYP, a GGA functional, with spin. DFT starts from a learned potential's guess (PET-MAD or PET-OMat) where that lies near the starting structure, and from the starting structure too where the guess goes far. A few collinear magnetic orders are tried wherever a moment survives, and the relaxation keeps the starting symmetry unless such an order lowers it. All this is at 0 K, for perfectly ordered crystals, without zero-point energy, spin–orbit coupling, a Hubbard U or long-range dispersion forces."}, "values": {"volume_Å3_per_atom": 22.27, "density_g_per_cm3": 11.7, "formation_energy_eV_per_atom": -0.503, "band_gap_eV": 0.0, "magnetic_order": "none"}, "structure": {"cell": {"a": 4.277, "c": 5.622}, "sites": [["Pt", "2a", 0, 0, 0], ["Sn", "2c", "1/3", "2/3", 0.25]], "relaxed_in": "BLYP", "starting_structure": "a measured one from the Crystallography Open Database", "before_relaxation": {"space_group": "P6_3/mmc", "cell": {"a": 4.108, "c": 5.45}, "sites": [["Pt", "2a", 0, 0, 0], ["Sn", "2c", "1/3", "2/3", 0.25]]}}, "measured": ["Measured at an unlisted temperature: a = 4.108 Å and c = 5.450 Å (Durussel et al., Journal of Alloys and Compounds 215, 175, 1994; COD 1539840). The relaxed volume is 11.8% larger."], "notes_on_the_results": {"notes": ["Relaxed PtSn: space group P6_3/mmc, 4 atoms in the primitive cell, 22.27 Å³ per atom, 11.70 g/cm³", "Neighbours: Pt has 2 Pt at 2.81 Å and 6 Sn at 2.84 Å. Sn has 6 Pt at 2.84 Å. The shortest Sn–Sn distance is 3.74 Å.", "Formation energy: −0.503 eV per atom, from fcc Pt (space group Fm-3m) and grey Sn (space group Fd-3m).", "Magnetism: no moments. No lower state came from starting with parallel spins.", "Band gap (BLYP): none, so it is a metal. The density of states at the Fermi level, averaged over about 0.1 eV, is 0.45 per eV per atom."]}, "run_times": {"this_calculation": ["BLYP single point, 4 runs (4 atoms): from 3 s (180 k-points, spin-polarised) to 3 s (448 k-points, spin-polarised, light settings) on 4 vCPUs (AMD EPYC), summing to 12 s.", "BLYP relaxation, 2 runs (4 atoms): 5 s (567 k-points, 6 steps) and 10 s (3,072 k-points, 4 steps) on 4 vCPUs (AMD EPYC).", "BLYP single point with band energies (4 atoms, 567 k-points, bands at 201 k-points): 6 s on 4 vCPUs (AMD EPYC).", "Together these used 2.2 vCPU-minutes."]}}